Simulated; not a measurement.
{"formula": "Sr2(CN2)Cl2", "space_group": "C2/m", "property": "point defect", "of": {"defect": "N vacancy"}, "method": {"name": "HSE06 supercell at one k-point, with the atoms held where r²SCAN left them after a search in PBEsol, and corrected for its size", "program": "VASP 6.6.1, with our DFT code for the band gap and the permittivities, and pydefect 0.10.1 for the correction", "known_error": "Seven anion vacancies' levels were 0.5 eV from measured ones on average."}, "notes": ["Charges from +3 to −3 were calculated, in a supercell of 56 atoms whose images lie 11.2 Å apart. There, at one mean-value k-point, away from Γ, VASP relaxed 13 defect structures with PBEsol, and then, with r²SCAN, the best at each charge that the defect held. A relaxation stops, often at its first step in the second functional, once it is predicted to gain under 4 meV more in the first or 8 meV in the second, and that gain is counted. One that runs out of steps may have up to 50 meV left. The size correction (after Kumagai and Oba) uses a static permittivity of 6.3 to 7.9 by axis.", "Each charge's spin was chosen at a k-point that splits degenerate levels, and in PBEsol unless another came close there, so a higher one may be the true one.", "The remaining notes are on the crystal's structure and ground state.", "The gap in r²SCAN is typically 20 to 30% too narrow, by our tests."], "caution": "Some of these results are doubtful; see the notes after them.", "structure": {"cell": {"a": 9.655, "b": 4.267, "c": 7.275, "beta": 97.98}, "sites": [["Sr", "4i", 0.3179, 0, 0.2284], ["C", "2a", 0, 0, 0], ["N", "4i", 0.1151, 0, 0.946], ["Cl", "4i", 0.37, 0, 0.6488]], "relaxed_in": "r²SCAN", "starting_structure": "a measured one from the Crystallography Open Database"}, "values": {"host_band_gap_eV": 5.46, "stable_charges": [1, 0, -1, -2], "transition_levels": [{"charges": "+1/0", "above_valence_band_eV": 4.21, "below_conduction_band_eV": 1.25}, {"charges": "0/-1", "above_valence_band_eV": 4.85, "below_conduction_band_eV": 0.61}, {"charges": "-1/-2", "above_valence_band_eV": 5.42, "below_conduction_band_eV": 0.04}]}, "ground_state": {"method": "r²SCAN", "program": "our DFT code", "energy_above_hull_meV_per_atom": 0, "magnetic_order": "none"}, "notes_on_the_results": {"notes": ["VASP then ran HSE06 on five of the defect's structures and on the perfect cell, with the atoms held. Those are the states that were stable in r²SCAN or might become so, and the hybrid hasn't tested any other charge. The valence-band top is the perfect cell's highest level, moved by r²SCAN's step from its k-point to the true top, and the gap of 5.5 eV is HSE06's by our DFT code.", "As the Fermi level rises through the gap, the defect's charge goes from +1 to 0, then −1, then −2. (+1/0) lies 4.21 eV above the valence-band top and 1.25 eV below the conduction-band bottom. (0/−1) lies 4.85 eV above the valence-band top and 0.61 eV below the conduction-band bottom. (−1/−2) lies 5.42 eV above the valence-band top and 0.04 eV below the conduction-band bottom.", "Counting from the valence-band top, the study from r²SCAN's energies, in the same gap, has (+1/0) at 4.09 eV; (0/−1) at 4.74 eV; (−1/−2) at 5.36 eV.", "At a charge of +1, its nearest C (at first 1.23 Å away) moves about 0.3 Å inwards. At a charge of 0, with one unpaired electron and 60% of the atoms' spin on one N and one C, its nearest C (at first 1.23 Å away) moves about 0.05 Å inwards. At a charge of −1, with two unpaired electrons and 62% of the atoms' spin on one N and one C, its nearest C (at first 1.23 Å away) moves about 0.25 Å inwards. At a charge of −2, with one unpaired electron and 65% of the atoms' spin on one C and one N, its nearest C (at first 1.23 Å away) moves about 0.25 Å inwards.", "That near the conduction-band bottom, and at so high a charge, (−1/−2) may not lie in the gap at all, given the error of the correction for the cell's size.", "In the study in r²SCAN, the last electron at a charge of −1 and −2 is bound hardly more deeply, if at all, than one that traps itself in the perfect crystal, which gains 0.72 eV with its self-interaction avoided. So it may belong or pass to the host, and those charges may not be stable. HSE06 often makes so wide a gap too narrow, by a few tenths of an eV or, in the widest, by over 2 eV, so levels may lie further from one edge or both than is given, and one just inside the true gap may be missed."]}, "run_times": {"this_property": ["Our DFT code, r²SCAN single point (7 atoms, 72 k-points): 5 s on 4 vCPUs (AMD EPYC).", "Our DFT code, HSE06 single point with band energies (7 atoms, 36 k-points, bands at 3 k-points): 30 s on 16 vCPUs (Intel Xeon).", "Our DFT code, r²SCAN single point with band energies (7 atoms, 162 k-points, bands at 4 k-points): 5 s on 4 vCPUs (AMD EPYC).", "Our DFT code, r²SCAN DFPT Γ-point phonons, permittivity and Born charges with their ground state (7 atoms, 72 k-points, further k-points of its own for the field's response): 8 s on 16 vCPUs (AMD EPYC).", "pydefect, finite-size charge corrections, 18 runs: 1 to 3 s each on 4 vCPUs (AMD EPYC), summing to 38 s.", "Its runs, timed or not, include those on the perfect crystal, and the semilocal search for the defect's structures."]}}